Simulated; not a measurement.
{"title": "Selective deposition: RuO₄ [ruthenium tetroxide] on a layer of the inhibitor SiMe₃(NMe₂) [(dimethylamino)trimethylsilane] on bare Ru(0001)", "layer": {"each_molecule_binds_by": "SiMe₃(NMe₂) → SiC₅H₁₄N* + ½ H₂", "molecules_in_the_full_cell": 3, "molecules_per_nm2": 1.9, "note": "The layer is taken as given here, whether or not it would form and last at a process's temperature."}, "notation": "A star marks what is bound to the surface, and an inhibitor's group is written as its formula in square brackets.", "series": [{"series": "Selective deposition: RuO₄ [ruthenium tetroxide] on a layer of SiMe₃(NMe₂) [(dimethylamino)trimethylsilane] on each surface", "what_changes": "the surface"}, {"series": "Selective deposition: each precursor on a layer of SiMe₃(NMe₂) [(dimethylamino)trimethylsilane] on bare Ru(0001)", "what_changes": "the precursor"}, {"series": "Selective deposition: RuO₄ [ruthenium tetroxide] on a layer of each inhibitor on bare Ru(0001)", "what_changes": "the inhibitor"}], "method": {"slab": "The slab was cut from the bulk crystal, with 4 atomic layers. The lowest 2 are held at the bulk's places. Its pattern was then repeated in a wider cell. Learned potentials proposed the layer's packing. For this record DFT relaxed all but the 50 held atoms of the slab's 163 (Ru₁₀₀Si₃C₁₅H₄₂N₃), in a periodic cell of 13.49 by 13.49 Å at 120° (1.57 nm²) that is 25 Å high. Those atoms and that height are the full layer's.", "dft": "Plane-wave PAW DFT, with a cutoff of 540 eV (around which the plane waves fade out), a 2×2 mesh of k-points shifted from Γ by 0.5 and 0.5 of a step, Gaussian smearing of 0.2 eV and a dipole correction. Each gas is one molecule in a box, at the same cutoff. Structures were converged on r²SCAN+rVV10's own forces, to 0.05 eV/Å, or at worst 0.1, unless a doubt says otherwise, by our optimiser, in which a learned potential only chooses the next point. Each energy is then a single point with a search for lower electronic states, magnetic ones included. The values in optB88-vdW and rev-vdW-DF2 are such single points on r²SCAN+rVV10's structures, and not those methods' own minima or saddles.", "search": "The structures were proposed by the potential PET-MAD (PET-MAD-S 1.6, learned from r²SCAN without spin), with D3(BJ) added. For binding, the whole precursor was dropped on the layer from up to 32 starts, and the lowest were briefly annealed with the layer. A reaction's own start counts as bound too, unless the potential's way in to it has a hump that would hinder it. A lower start behind such a hump is noted, or listed as a reaction if it binds by over 1.8 eV. Each search's energies count from the lowest, in DFT, of a few forms of the layer alone, among them any lower one that it had itself made. These reactions were searched, unless a note says otherwise: the sort that is fastest on the clean face and up to two others, at the roomiest places that the layer leaves, and the likeliest of a few sorts of attack on the inhibitor. For each, the precursor was lowered into the layer from up to 32 starts, held with its bonds half made, and annealed. The lowest structures were climbed to saddles, or scanned along those bonds. Where the top was low, the precursor was also drawn back out by stages, to look for a higher point on its way in. DFT then converged the best path's top and its products, but didn't follow the path between them. A saddle has a negative curvature in DFT along the reacting bonds, and may have soft unstable motions besides. Where none was reached, the top is a structure that springs held, without the springs' energy, which can lie above or below the true saddle. Where the way in has a top too, the values are for the one whose free energy at 500 K is estimated to be higher, and each rate takes whichever is higher by its own method and temperature. A second learned potential also annealed some of the best structures, and its structure is used where DFT found that clearly lower. A lower pose or path, or another reaction altogether, may exist.", "warnings": "The optimiser's points go through the program's interface for dynamics, which can warn of a trajectory's energy whenever the search jumps to an unrelated structure. A real change of electronic state at a given structure shows against its single point, and is then listed as a doubt.", "states": "All of these are r²SCAN+rVV10's, unless a key names another method. An atom's number is its place in the cell, and a bonded neighbour is any atom within about 1.3 times the sum of the covalent radii, which at a saddle can be a mere contact. Energies count from the surface before the step, with any arriving gas far away. Atoms' moments are Hirshfeld's. The dipole is the whole cell's, and is positive where its positive end is on top. The room above a site is the mean distance to the inhibitors' nearest heavy atom from points 1.5, 3 and 4.5 Å above it, each counted up to 6 Å. Positions are those of the precursor and the atoms that hold it, with the vacuum along +z.", "rates": "Rates are by transition-state theory, from each named method's energies on r²SCAN+rVV10's structures, with a value for each temperature. The spread is the range of the methods' logarithms. rev-vdW-DF2 and optB88-vdW are close kin, so their agreement shows little. Gases are ideal, with their translation, rigid rotation, symmetry number and spin. Vibrations from the clean face are r²SCAN+rVV10's harmonic ones for the same sort of state without the inhibitor, so they leave out any entropy that crowding takes. Estimated vibrations come from a rule of ours, which turns a gas's rigid motions into soft vibrations and is fitted to calculated ones, so their prefactors are only typical ones. On 919 calculated states, most of them outside that fit, it misses the free energy's thermal part by 12% on average (about 13-fold in a rate at 280 °C), and by far more with bulky ligands, so it's shifted to match a like calculated state where there is one. Every site is taken to cover 0.2 nm², to match the calculated one, to ignore its neighbours and to trap each molecule that strikes it while it's empty. Desorption follows from that by detailed balance. “At once” marks a constant over kT/h, about 10¹³ s⁻¹, where this theory fails and no spread is given. A reaction's rate is how fast an unreacted site is converted for good, if that were its only reaction. A product can fall back until its by-product leaves, or until a further step uses it up, which is assumed to take a second. Only the time that a site spends unreacted is counted, so a rate can exceed that step's. A reaction with no barrier, whose product lies below the bound molecule, is taken straight from the gas, with no wait as that molecule, so its rate is an upper limit. The rate includes the wait for a molecule, so it can't exceed the collisions, and methods that all reach that limit may still differ on the barrier. Tunnelling, other conformers and a weakly bound molecule's free gliding are left out, so the spread isn't the whole error. These are single steps on an ideal face, and not rates of growth."}, "known_errors": ["This method's transition states missed our check against measurements: r²SCAN+rVV10 put 18 of 19, mostly of small molecules on silicon and metals, lower against the gas than experiments do, and was off by 0.38 eV on average (76% of their mean size, or 3.7 decades in a rate at 250 °C), and rev-vdW-DF2 by 0.30 eV (59%). A second check judged r²SCAN+rVV10's mean errors by pass marks that we fixed beforehand. Its measurements are mostly of small molecules, and its desorptions mostly of weakly bound ones, near 200 K. The 55 free-energy barriers to desorption from metals were 22% off, mostly too high, which passes, but is no better than guessing one value for all (rev-vdW-DF2 was 30% off, mostly too low, and misses). Without Au and Ag r²SCAN+rVV10's error is 32%, which would miss. The 31 on bare oxides and graphite were 18% off, which passes (rev-vdW-DF2 was 29% off, and misses). The 20 prefactors of desorption were 1.5 decades off, mostly too high, which only just passes, but is no better than guessing one value for all. The 16 free-energy barriers to a first reaction on metals were 26% off, mostly too low, which misses (rev-vdW-DF2 was 26% off, mostly too low, and misses). The 14 free-energy barriers to a layer's decomposition on metals were 51% off, mostly too high, which misses, and is no better than guessing one value for all (rev-vdW-DF2 was 50% off, and misses). The worst was four times too high, in a perfect layer that left its fragments no free site, and 3 more layers gave no value. The 10 chances that a precursor reacts at a collision were 4.2 decades off, too high in 8, which misses, and is no better than guessing one value for all (rev-vdW-DF2 was 4.0 decades off, too high in 8, and misses). About half of those references are our estimates from the dose that saturates a face, whereas the calculation is for its best site. The 12 chances that H₂ or CH₄ reacts at a collision with a metal were 1.6 decades off, too high in 12, which passes (rev-vdW-DF2 was 1.0 decades off, too high in 10, and passes). The 43 full layers' densities were 27% off, which misses. On metals the outcome was right for 42 of 43 molecules that react on heating, and 18 of 27 that leave whole, which misses. Another 5 of its slowest cases hadn't ended. No rate was checked for a precursor of Mo, Ru or Hf, on a native oxide, or for any precursor on a layer.", "The layer is one packing in a small periodic cell, on an ideal slab, and a missing molecule repeats in every cell. A real layer has a range of gaps, and boundaries and dirt, and can spread aside to make room. A co-reactant can also change it, as by hydrolysing a silane's remaining ligands. So these numbers don't say whether a real film grows. No barrier in a layer has been checked against a measurement.", "Forty cases on layers were searched again, from another seed and with twice the effort. In r²SCAN+rVV10, 76 bound states moved by 0.06 eV on average (5% of the binding), and three were lower by 0.2 to 0.9 eV. 126 reactions' tops moved by 0.15 eV (13% of their mean distance from the gas's level): 12 were lower by 0.2 to 1.3 eV, and 14 higher by 0.2 to 1.0. So the fastest rate at 250 °C moved over a hundredfold on 17 of 75 faces. Both searches share their potentials and their rules for sites, and can miss the same path.", "Outside the rates, energies are electronic ones, extrapolated to no smearing, with no zero-point, thermal or entropy terms and no spin–orbit coupling. They hold for this slab and coverage, and the slab's size wasn't varied for this case.", "These are calculated steps on ideal slabs, and no forecast of whether or where a film grows, even where the methods agree. A rule that we built on such steps called 22 of 50 published cases of selective deposition rightly (44%), where always saying “no selectivity” gets 25."], "on_the_full_layer": {"the_layer_alone": {"room_above_the_roomiest_site_Å": 3.2, "work_function_eV": 3.06, "dipole_e_Å": 1.83}, "binding": {"doubts": ["Some of these results are doubtful; see the notes after them."], "value": {"quantity": "adsorption energy of the whole precursor, which is negative where it binds", "eV": {"r²SCAN+rVV10": -2.79, "optB88-vdW": -2.37, "rev-vdW-DF2": -2.09}, "agreement": "The slab's 3 methods with dispersion agree on the sign, and span 0.70 eV, or 25% of r²SCAN+rVV10's value."}, "held_by": "bonding of its O to the face's Ru", "shortest_distances_Å": {"its O to the face's Ru": 1.97}, "height_of_its_Ru_above_the_undisturbed_layer's_highest_heavy_atom_Å": -1.5, "bader_charge_of_the_bound_molecule_e": -1.65, "notes_on_the_results": {"doubts": ["The search moved inhibitors by up to 1.5 Å across the face, and the energies include that. No barrier to those moves was calculated, so the layer may block more than this shows."]}}, "reactions": [{"sort": "scission of its Ru–O bond", "equation": "RuO₄ → RuO₃* + O*"}, {"sort": "the reaction of a pose as DFT relaxed it", "equation": "RuO₄ → its products* (Ru–O parted)", "outcome": "A pose that the learned potential had reached from the gas, with springs keeping the precursor whole, reacted as DFT relaxed it. No barrier before that pose was searched for.", "doubts": ["Some of these results are doubtful; see the notes after them."], "values": [{"quantity": "reaction energy with all the products on the surface, from the layer and the gas apart", "eV": {"r²SCAN+rVV10": -5.76, "optB88-vdW": -5.16, "rev-vdW-DF2": -4.99}, "agreement": "The slab's 3 methods with dispersion agree on the sign, and span 0.77 eV, or 13% of r²SCAN+rVV10's value."}], "states": [{"state": "the products on the surface", "energy_eV": -5.76, "height_of_its_Ru_above_the_undisturbed_layer's_highest_heavy_atom_Å": -2.5, "bonded_neighbours_Å": {"Ru164": "O167 1.69, O165 1.79, Ru79 2.55, Ru99 2.57, Ru100 2.70"}, "bader_charges_e": {"Ru164": 1.04}, "work_function_eV": 3.54, "dipole_e_Å": 1.4}], "notes_on_the_results": {"doubts": ["The search moved inhibitors by up to 3.7 Å across the face, and the energies include that. No barrier to those moves was calculated, so the layer may block more than this shows."]}}], "not_searched": ["No further reaction was searched, since in the learned potential the precursor reacts freely with the face itself."], "rates": {"celsius": [150, 250, 350], "gas_pressure_Pa": 10, "log10_collisions_with_a_site_per_second": [4.3, 4.3, 4.2], "the_whole_molecule": {"vibrations": "estimated", "entropy_of_adsorption_J_per_mol_K_at_250_C_and_1_bar": -185, "desorption": {"log10_prefactor_per_second_at_250_C": 17.7, "arrhenius_activation_energy_eV_at_250_C": {"r²SCAN+rVV10": 2.77, "rev-vdW-DF2": 2.08, "optB88-vdW": 2.35}, "log10_rate_constant_per_second": {"r²SCAN+rVV10": [-15.3, -9.0, -4.7], "rev-vdW-DF2": [-7.0, -2.3, 0.9], "optB88-vdW": [-10.3, -4.9, -1.3], "spread": [8.3, 6.7, 5.6]}}, "log10_share_of_sites_taken_if_it_did_not_react": {"r²SCAN+rVV10": [0.0, 0.0, 0.0], "rev-vdW-DF2": [0.0, 0.0, 0.0], "optB88-vdW": [0.0, 0.0, 0.0], "spread": [0.0, 0.0, 0.0]}}, "reactions": [{"equation": "RuO₄ → RuO₃* + O*"}, {"equation": "RuO₄ → its products* (Ru–O parted)", "note": "No barrier was found on the path to its product, so its rate is an upper limit.", "vibrations": "estimated", "log10_chance_that_a_colliding_molecule_reacts_before_it_leaves": {"r²SCAN+rVV10": [0.0, 0.0, 0.0], "rev-vdW-DF2": [0.0, 0.0, 0.0], "optB88-vdW": [0.0, 0.0, 0.0], "spread": [0.0, 0.0, 0.0]}, "log10_rate_per_site_per_second_if_it_were_the_only_reaction": {"r²SCAN+rVV10": [4.3, 4.3, 4.2], "rev-vdW-DF2": [4.3, 4.3, 4.2], "optB88-vdW": [4.3, 4.3, 4.2], "spread": [0.0, 0.0, 0.0]}}]}}, "on_the_layer_with_one_molecule_missing": {"the_layer_alone": {"room_above_the_roomiest_site_Å": 5.8, "work_function_eV": 3.49, "dipole_e_Å": 1.47}, "binding": {"value": {"quantity": "adsorption energy of the whole precursor, which is negative where it binds", "eV": {"optB88-vdW": -3.95, "rev-vdW-DF2": -3.7}}, "held_by": "bonding of its O to the face's Ru", "shortest_distances_Å": {"its O to the face's Ru": 1.94}, "height_of_its_Ru_above_the_undisturbed_layer's_highest_heavy_atom_Å": -1.8, "bader_charge_of_the_bound_molecule_e": -1.47}, "reactions": [{"sort": "scission of its Ru–O bond", "equation": "RuO₄ → RuO₃* + O*", "outcome": "DFT converged a saddle. On the way in between the inhibitors, the potential found no hump that lay above both its own top of the reaction and a level 1.1 eV under the gas. That top lies below the bound precursor, so no barrier from there was found.", "doubts": ["Some of these results are doubtful; see the notes after them."], "values": [{"quantity": "energy of the saddle, from the layer and the gas apart", "eV": {"r²SCAN+rVV10": -5.63, "optB88-vdW": -4.95, "rev-vdW-DF2": -4.89}, "agreement": "The slab's 3 methods with dispersion agree on the sign, and span 0.74 eV, or 13% of r²SCAN+rVV10's value."}, {"quantity": "that top less the same reaction's on the clean face, each from its own reactants apart, in its own cell and at its own best site, which needn't be the same one", "eV": {"r²SCAN+rVV10": -0.37, "optB88-vdW": -0.39, "rev-vdW-DF2": -0.35}, "agreement": "The slab's 3 methods with dispersion agree on the sign, and span 0.04 eV, or 11% of r²SCAN+rVV10's value."}, {"quantity": "reaction energy with all the products on the surface, from the layer and the gas apart", "eV": {"r²SCAN+rVV10": -5.76, "optB88-vdW": -5.04, "rev-vdW-DF2": -4.96}, "agreement": "The slab's 3 methods with dispersion agree on the sign, and span 0.80 eV, or 14% of r²SCAN+rVV10's value."}], "notes": ["In optB88-vdW the atoms' moments differ much from r²SCAN+rVV10's in the products on the surface.", "In rev-vdW-DF2 the atoms' moments differ much from r²SCAN+rVV10's in the products on the surface."], "states": [{"state": "the reaction's top", "energy_eV": -5.63, "lengths_Å": {"Ru143–O147": 2.33, "O147–Ru82": 2.04}, "height_of_its_Ru_above_the_undisturbed_layer's_highest_heavy_atom_Å": -2.5, "bonded_neighbours_Å": {"Ru82": "O144 2.04, O147 2.04, 10 Ru at 2.57 to 2.90", "Ru143": "O145 1.69, O146 2.01, O144 2.02, O147 2.33, Ru86 2.39, Ru82 2.90, Ru87 2.92", "O147": "Ru82 2.04, Ru87 2.05, Ru83 2.08, Ru143 2.33"}, "bader_charges_e": {"Ru82": 0.43, "Ru143": 1.35, "O147": -0.97}, "moments_muB": {"cell": 0.38, "Ru82": 0.0, "Ru143": 0.35, "O147": 0.0}, "work_function_eV": 3.81, "dipole_e_Å": 1.18}, {"state": "the products on the surface", "energy_eV": -5.76, "lengths_Å": {"Ru143–O147": 2.91, "O147–Ru82": 2.04}, "height_of_its_Ru_above_the_undisturbed_layer's_highest_heavy_atom_Å": -2.4, "bonded_neighbours_Å": {"Ru82": "O147 2.04, O144 2.06, 10 Ru at 2.56 to 3.13", "Ru143": "O145 1.69, O146 1.95, O144 1.95, Ru86 2.37, Ru87 3.12, Ru82 3.13", "O147": "Ru83 1.95, Ru87 2.03, Ru82 2.04"}, "bader_charges_e": {"Ru82": 0.44, "Ru143": 1.34, "O147": -0.92}, "moments_muB": {"cell": 0.49, "Ru82": -0.03, "Ru143": 0.54, "O147": 0.0}, "work_function_eV": 3.79, "dipole_e_Å": 1.19}], "notes_on_the_results": {"doubts": ["Its saddle wasn't followed down to the reactants and the products."]}}, {"sort": "the reaction of a pose as DFT relaxed it", "equation": "RuO₄ → its products* (Ru–O parted)", "outcome": "A pose that the learned potential had reached from the gas, with springs keeping the precursor whole, reacted as DFT relaxed it. No barrier before that pose was searched for.", "values": [{"quantity": "reaction energy with all the products on the surface, from the layer and the gas apart", "eV": {"r²SCAN+rVV10": -5.37, "optB88-vdW": -4.74, "rev-vdW-DF2": -4.58}, "agreement": "The slab's 3 methods with dispersion agree on the sign, and span 0.79 eV, or 15% of r²SCAN+rVV10's value."}], "states": [{"state": "the products on the surface", "energy_eV": -5.37, "height_of_its_Ru_above_the_undisturbed_layer's_highest_heavy_atom_Å": -2.6, "bonded_neighbours_Å": {"Ru143": "O144 1.69, O147 2.05, O146 2.07, O145 2.13, Ru92 2.40, Ru88 2.68, Ru87 2.73"}, "bader_charges_e": {"Ru143": 1.36}, "work_function_eV": 3.9, "dipole_e_Å": 1.08}], "positions_Å": {"the products on the surface": "Ru83 5.42 3.12 12.32; Ru87 6.82 5.42 12.46; Ru88 3.99 5.45 12.41; Ru91 8.04 7.76 12.41; Ru92 5.38 7.90 12.25; Ru93 2.73 7.74 12.33; Ru143 5.34 6.72 14.34; O144 5.24 7.75 15.68; O145 3.26 6.58 13.96; O146 7.38 6.67 13.99; O147 5.39 4.74 13.83"}}], "not_searched": ["No further reaction was searched, since in the learned potential the precursor reacts freely with the face itself."], "note_on_the_rates": "The bound precursor hardly leaves at these temperatures, so its metal is taken up however slowly it then reacts.", "rates": {"celsius": [150, 250, 350], "gas_pressure_Pa": 10, "log10_collisions_with_a_site_per_second": [4.3, 4.3, 4.2], "the_whole_molecule": {"vibrations": "estimated", "entropy_of_adsorption_J_per_mol_K_at_250_C_and_1_bar": -185, "desorption": {"log10_prefactor_per_second_at_250_C": 17.7, "arrhenius_activation_energy_eV_at_250_C": {"r²SCAN+rVV10": 4.3, "rev-vdW-DF2": 3.69, "optB88-vdW": 3.94}, "log10_rate_constant_per_second": {"rev-vdW-DF2": [-26.2, -17.8, -12.1], "optB88-vdW": [-29.2, -20.2, -14.1]}}, "log10_share_of_sites_taken_if_it_did_not_react": {"r²SCAN+rVV10": [0.0, 0.0, 0.0], "rev-vdW-DF2": [0.0, 0.0, 0.0], "optB88-vdW": [0.0, 0.0, 0.0], "spread": [0.0, 0.0, 0.0]}}, "reactions": [{"equation": "RuO₄ → RuO₃* + O*", "vibrations": "from the clean face and estimated", "over_its_transition_state_from_the_bound_molecule": {"log10_rate_constant_per_second": {"r²SCAN+rVV10": ["at once", "at once", "at once"], "rev-vdW-DF2": ["at once", "at once", "at once"], "optB88-vdW": ["at once", "at once", "at once"]}}, "log10_rate_per_site_per_second_if_it_were_the_only_reaction": {"r²SCAN+rVV10": [4.3, 4.3, 4.2], "rev-vdW-DF2": [4.3, 4.3, 4.2], "optB88-vdW": [4.3, 4.3, 4.2], "spread": [0.0, 0.0, 0.0]}}, {"equation": "RuO₄ → its products* (Ru–O parted)", "note": "No barrier was found on the path to its product, so its rate is an upper limit.", "vibrations": "estimated", "log10_chance_that_a_colliding_molecule_reacts_before_it_leaves": {"r²SCAN+rVV10": [0.0, 0.0, 0.0], "rev-vdW-DF2": [0.0, 0.0, 0.0], "optB88-vdW": [0.0, 0.0, 0.0], "spread": [0.0, 0.0, 0.0]}, "log10_rate_per_site_per_second_if_it_were_the_only_reaction": {"r²SCAN+rVV10": [4.3, 4.3, 4.2], "rev-vdW-DF2": [4.3, 4.3, 4.2], "optB88-vdW": [4.3, 4.3, 4.2], "spread": [0.0, 0.0, 0.0]}}]}}, "run_times": ["annealing of the layer with the learned potential PET-MAD and D3(BJ), 2 runs (142 to 163 atoms): 579 to 764 s each on 16 vCPUs (Intel Xeon).", "search for the precursor's poses on the layer with the learned potential PET-MAD and D3(BJ), 2 runs (147 to 168 atoms): 923 to 966 s each on 16 vCPUs (AMD EPYC).", "search for the precursor's reaction in the layer with the learned potential PET-MAD and D3(BJ), 2 runs (147 to 168 atoms): 3,512 to 4,608 s each on 16 vCPUs (AMD EPYC).", "r²SCAN+rVV10 relaxation of a molecule in the DFT code, with the learned potential PET-MAD choosing the steps (5 atoms): 27 s on 8 vCPUs (AMD EPYC).", "r²SCAN+rVV10 single point of a molecule in the DFT code, with a search for lower electronic states (5 atoms): 35 s on 8 vCPUs (AMD EPYC).", "r²SCAN+rVV10 relaxation, with the learned potential PET-MAD choosing the steps, 14 runs (142 to 168 atoms): 132 to 2,109 s each on 16 vCPUs (AMD EPYC, Intel Xeon).", "anneals by molecular dynamics, and relaxations with a learned potential, and not DFT, 4 runs (147 to 168 atoms): 143 to 235 s each on one shared H100.", "r²SCAN+rVV10 single point, with a search for lower electronic states, 11 runs (142 to 168 atoms): 1,917 to 3,615 s each on 16 vCPUs (AMD EPYC).", "r²SCAN+rVV10 relaxation, with the learned potential PET-MAD choosing the steps, 3 runs (147 to 168 atoms): 835 to 1,165 s each on 32 vCPUs (AMD EPYC, Intel Xeon).", "r²SCAN+rVV10 single point, with a search for lower electronic states, 4 runs (147 to 168 atoms): 617 to 1,470 s each on 32 vCPUs (AMD EPYC, Intel Xeon).", "r²SCAN+rVV10 search for a saddle in the DFT code, with the learned potential PET-MAD choosing the steps, 4 runs (147 to 168 atoms): 587 to 2,483 s each on 16 vCPUs (AMD EPYC).", "r²SCAN+rVV10 search for a saddle in the DFT code, with the learned potential PET-MAD choosing the steps (168 atoms): 4,760 s on 32 vCPUs (AMD EPYC).", "rev-vdW-DF2 single point, with a search for lower electronic states, 5 runs (142 to 168 atoms): 747 to 1,514 s each on 16 vCPUs (AMD EPYC).", "optB88-vdW single point, with a search for lower electronic states, 5 runs (142 to 168 atoms): 775 to 1,344 s each on 16 vCPUs (AMD EPYC).", "rev-vdW-DF2 single point of a molecule in the DFT code, with a search for lower electronic states (5 atoms): 14 s on 8 vCPUs (AMD EPYC).", "optB88-vdW single point of a molecule in the DFT code, with a search for lower electronic states (5 atoms): 13 s on 8 vCPUs (AMD EPYC).", "rev-vdW-DF2 single point, with a search for lower electronic states, 5 runs (147 to 168 atoms): 233 to 1,057 s each on 32 vCPUs (AMD EPYC, Intel Xeon).", "optB88-vdW single point, with a search for lower electronic states, 5 runs (147 to 168 atoms): 384 to 894 s each on 32 vCPUs (AMD EPYC, Intel Xeon)."]}